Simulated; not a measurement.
{"formula": "C2H4BrN3", "space_group": "P2_1/c", "property": "point defect", "of": {"defect": "N vacancy", "site_is_one_of": [["N", "4e", 0.0161, 0.1946, 0.4345], ["N", "4e", 0.1233, 0.196, 0.0087], ["N", "4e", 0.1737, 0.7261, 0.8857]]}, "method": {"name": "r²SCAN+rVV10 supercell at one k-point, searched from several starting structures in PBEsol, corrected for its size, and set against HSE06's band edges", "program": "VASP 6.6.1, with our DFT code for the band edges and the permittivity, and pydefect 0.10.1 for the correction", "known_error": "Seven anion vacancies' levels were 0.6 eV from measured ones on average; formation energies were 0.5 eV off for Schottky and Frenkel pairs, nearly all in halides, and a like calculation of neutral oxygen vacancies was 0.8 eV off."}, "notes": ["Charges from +3 to +1 were calculated, in a supercell of 80 atoms whose images lie 9.7 Å apart. There, at one mean-value k-point, away from Γ, VASP relaxed eight defect structures with PBEsol, and then, with r²SCAN+rVV10, the best at each charge that the defect held. A relaxation stops, often at its first step in the second functional, once it is predicted to gain under 4 meV more in the first or 8 meV in the second, and that gain is counted. One that runs out of steps may have up to 50 meV left. The size correction (after Kumagai and Oba) uses a static permittivity of 4.0 to 6.1 by axis.", "The remaining notes are on the crystal's structure and ground state.", "In a crystal of molecules, the gap in r²SCAN+rVV10 was typically 35 to 45% narrower than by G₀W₀ in our tests."], "caution": "Some of these results are doubtful; see the notes after them.", "values": {"stable_charges": null, "transition_levels": null, "formation_energy_with_fermi_level_at_valence_band_top_eV": null, "formation_energy_with_fermi_level_in_mid_gap_eV": null}, "structure": {"cell": {"a": 4.832, "b": 10.167, "c": 9.741, "beta": 104.56}, "sites": [["C", "4e", 0.0112, 0.176, 0.117], ["C", "4e", 0.1647, 0.6485, -0.0022], ["H", "4e", 0.0615, 0.0971, 0.1928], ["H", "4e", 0.2633, 0.1377, 0.9712], ["H", "4e", 0.2862, 0.7042, 0.8113], ["H", "4e", 0.2908, 0.5609, 0.0285], ["N", "4e", 0.0161, 0.1946, 0.4345], ["N", "4e", 0.1233, 0.196, 0.0087], ["N", "4e", 0.1737, 0.7261, 0.8857], ["Br", "4e", 0.4647, 0.063, 0.7955]], "relaxed_in": "r²SCAN+rVV10", "starting_structure": "a measured one from the Crystallography Open Database"}, "ground_state": {"method": "r²SCAN+rVV10", "program": "our DFT code", "energy_above_hull_meV_per_atom": 216, "magnetic_order": "none"}, "notes_on_the_results": {"notes": ["The band edges are HSE06's, by our DFT code, 5.3 eV apart. Aligned by the mean electrostatic potential, HSE06's valence-band top lies 0.44 eV below r²SCAN+rVV10's, and its conduction-band bottom 0.53 eV above r²SCAN+rVV10's, whose gap is 4.32 eV with the supercell's settings. Unless it is said below, a deep level stays put while those edges move, so its depth changes by that edge's shift.", "The defect's levels aren't settled, since at a charge of +3 and +1 the whole cell rearranged.", "These further numbers aren't settled. States at a charge of +3 and +1 aren't counted, since the whole cell rearranged. If they are counted, then by r²SCAN+rVV10's own states, at +3 and +1, the charge is +1 throughout the gap, and the uncounted state at a charge of +3 misses being stable by 1.60 eV. The formation energy in mid-gap is then 3.53 eV, under the conditions of growth that favour the defect most.", "The remaining notes are on the crystal's structure and ground state.", "Its volume ends 5% smaller than in the measured structure from which it began. The calculation leaves out thermal and zero-point expansion."]}, "run_times": {"this_property": ["Our DFT code, r²SCAN single point (40 atoms, 24 k-points): 13 s on 4 vCPUs (AMD EPYC).", "Our DFT code, r²SCAN single point (40 atoms, 84 k-points): 12 s on 16 vCPUs (AMD EPYC).", "Our DFT code, r²SCAN single point with band energies, 4 runs (40 atoms): from 10 s (24 k-points, bands at 45 k-points) to 16 s (24 k-points, bands at 73 k-points) on 16 vCPUs, summing to 48 s.", "Our DFT code, HSE06 single point with band energies (40 atoms, 12 k-points, bands at 4 k-points): 2.5 min on 16 vCPUs (Intel Xeon).", "Our DFT code, r²SCAN DFPT Γ-point phonons, permittivity and Born charges with their ground state (40 atoms, 24 k-points, further k-points of its own for the field's response): 2.0 min on 16 vCPUs (Intel Xeon).", "pydefect, finite-size charge corrections, 14 runs: 2 to 3 s each on 4 vCPUs (Intel Xeon), summing to 31 s.", "Its runs, timed or not, include those on the perfect crystal, and any on an element, but not those behind its hull of competing phases."]}}